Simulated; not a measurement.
{"formula": "Zr6CoIn2", "space_group": "P-62m", "property": "vacancy", "of": {"defect": "Co vacancy", "charge": 0}, "method": {"name": "r²SCAN supercell, relaxed in a fixed cell", "program": "dft", "known_error": "In 25 pure metals the vacancy's energy was 0.3 eV from the measured one on average and up to 1.1 eV off; no alloy or metallic compound was checked, and of magnetic compounds only two oxides, whose O vacancies were 0.3 and 0.9 eV too high."}, "notes": ["It is in a ferromagnetic supercell of 54 atoms that repeats every 10.6 Å.", "In the compound the chemical potential of Co is at most its element's, and wherever it is lower, the vacancy costs less by as much.", "The remaining notes are on the crystal's structure and ground state.", "r²SCAN puts the magnetic metals Cr, Fe and Co too low in energy beside many of their compounds, so one that has been made can seem unstable, most of all where that element is among its competing phases."], "caution": "The crystal's structure or ground state is in some doubt; see the notes after the results.", "values": {"formation_energy_with_its_atom_put_in_its_element_eV": 1.64, "the_same_with_no_atom_moved_eV": 1.93, "element_as": "ferromagnetic fcc Co (space group Fm-3m, lower in r²SCAN than its usual form)", "change_of_net_moment_muB": -1.0}, "structure": {"cell": {"a": 8.125, "c": 3.394}, "sites": [["Zr", "3f", 0.3899, 0, 0], ["Zr", "3g", 0.7607, 0, 0.5], ["Co", "1a", 0, 0, 0], ["In", "2d", "1/3", "2/3", 0.5]], "relaxed_in": "r²SCAN", "starting_structure": "a calculated one from the Materials Cloud three-dimensional crystals database, as copied in the data set Massive Atomic Diversity"}, "ground_state": {"method": "r²SCAN", "program": "dft", "energy_above_hull_meV_per_atom": 23, "magnetic_order": "ferromagnetic", "kind_of_order_is_decided_in_this_method": false}, "notes_on_the_results": {"notes": ["Relaxing moves the nearest atoms: 6 Zr by 0.11 Å inwards on average.", "A learned potential (PET-OMat) gave DFT its first guess, and found no other low minimum by pushing the atoms around this vacancy.", "The remaining notes are on the crystal's structure and ground state.", "The magnetic order is undecided, since a rougher run with opposed spins, which are slight within the atomic spheres, ended near or below parallel spins and wasn't followed up. DFT often gives a metal weak moments that the real one lacks, so this one's may not be real."]}, "run_times": {"this_property": ["The learned potential PET-OMat, relaxations of a supercell with a vacancy (53 atoms, 1 defect position): 26 s on 16 vCPUs (AMD EPYC).", "r²SCAN relaxation in a fixed cell, 2 runs (3×3×3 k-mesh, spin-polarised): 2.9 min (54 atoms, 5 steps) and 3.6 min (53 atoms, 6 steps) on 16 vCPUs (AMD EPYC).", "r²SCAN single point, 2 runs (9 atoms, spin-polarised): 21 s (162 k-points) and 5.4 min (672 k-points) on 4 vCPUs.", "r²SCAN single point, 2 runs (53 atoms, spin-polarised): 2.1 min (3×3×3 k-mesh) and 3.9 min (112 k-points) on 16 vCPUs (AMD EPYC).", "Together these used 3.8 vCPU-hours.", "Its runs, timed or not, include those on the perfect crystal, but not any shared ones behind its element's energy."]}}